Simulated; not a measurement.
{"formula": "CuScTe2", "space_group": "C2/m", "property": "effective masses", "method": {"name": "r²SCAN+rVV10 without spin–orbit coupling or phonons, as the bare bands' conductivity masses, averaged over each edge's carriers at 300 K", "program": "The DFT code and BoltzTraP2 26.3.1", "known_error": "In our tests against HSE06 with spin–orbit coupling, r²SCAN's mean masses were 8% off for the electrons of 12 semiconductors and 13% off for the holes of nine, which were mostly too light."}, "notes": ["A carrier's mass is the harmonic mean over directions.", "The distance to the next band is the least at one k-point, among the states within 0.1 eV of the edge.", "Spin–orbit coupling on its heavy atoms can change the masses markedly.", "Coordinates of k are in the reciprocal axes of the conventional cell.", "The remaining notes are on the crystal's structure and ground state.", "The ground state's two gaps alone don't show whether spin–orbit coupling has inverted the bands.", "r²SCAN+rVV10 puts Cu's and Ag's filled d levels too high, so such a compound's gap is typically 0.6 to 1.1 eV too narrow, and can close.", "With spin–orbit coupling a gap in r²SCAN+rVV10 is usually too narrow, unless the bands are inverted, so it needn't be nearer the real one than the gap without."], "caution": "The crystal's structure or ground state is in some doubt; see the notes after the results.", "values": {"electron_mass_mₑ": 0.71, "electron_masses_by_direction_mₑ": {"at 11° from c": 0.43, "along b": 0.84, "at 11° from the normal to the bc plane": 1.4}, "electron_density_of_states_mass_mₑ": 1.6, "effective_density_of_conduction_states_at_300_K_per_cm3": 4.9e+19, "conduction_bottom_at": "zone-boundary point k = (0.5, 0.5, −0.5)", "distance_to_the_next_conduction_band_eV": 0.08, "hole_mass_mₑ": 0.39, "hole_masses_by_direction_mₑ": {"at 3° from the normal to the bc plane": 0.2, "along b": 0.68, "at 3° from c": 0.82}, "hole_density_of_states_mass_mₑ": 0.49, "effective_density_of_valence_states_at_300_K_per_cm3": 8.6e+18, "valence_top_at": "Γ", "distance_to_the_next_valence_band_eV": 0.02}, "structure": {"cell": {"a": 15.099, "b": 4.141, "c": 7.174, "beta": 116.93}, "sites": [["Cu", "4i", 0.0642, 0, 0.4122], ["Sc", "4i", 0.2606, 0, 0.2764], ["Te", "4i", 0.1276, 0, 0.8107], ["Te", "4i", 0.3795, 0, 0.7236]], "relaxed_in": "r²SCAN+rVV10", "starting_structure": "a calculated one, made by putting other elements into a structure from the Materials Project or the Crystallography Open Database and relaxing it with the learned potential PET-OMat"}, "ground_state": {"method": "r²SCAN+rVV10", "program": "dft", "energy_above_hull_meV_per_atom": 14, "magnetic_order": "none"}, "notes_on_the_results": {"notes": ["The remaining notes are on the crystal's structure and ground state.", "Another structure of this formula, one built by analogy with a form of AgScS₂, in space group R3m, lies 6 meV per atom below the crystal."]}, "run_times": {"this_property": ["r²SCAN+rVV10 single point with band energies, 5 runs (8 atoms, 135 k-points): from 9 s (bands at 85 k-points) to 15 s (bands at 277 k-points) on 16 vCPUs (AMD EPYC), summing to 65 s.", "BoltzTraP2, band interpolation and Boltzmann transport (8 atoms, 5 bands, 594 irreducible k-points): 7 s on 4 vCPUs (AMD EPYC).", "Together these used 18 vCPU-minutes."]}}